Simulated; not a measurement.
{"formula": "Mg4Rh3Pt", "space_group": "I4/mmm", "property": "orbital make-up of the electronic states", "method": {"name": "r²SCAN, with Löwdin's projections of the states", "program": "our DFT code", "known_error": "In our tests on 61 crystals, our DFT code and VASP agreed within 0.05 eV on a centre and 1 point on a share nine times in ten, but another choice of orbitals often changes a share by 10 to 60% of itself, and typically moves a centre by 0.1 eV, or by 0.3 for an early metal's d and 0.7 for a metal's p."}, "notes": ["Our DFT code projects the states on free atoms' orbitals, made orthogonal by Löwdin's method, and our own script averages over energy, so counts and shares are approximate.", "A shell's centre is the mean energy of the middle 80% of its filled states, over all its element's atoms, and its marks are the means around their 10% and 90% points. Its count includes its share of the bonds, so a formally empty shell has one too.", "Energies are from the Fermi level, and states are counted down to −12 eV. A shell may have gaps between its marks, so its centre is a mean and needn't be a level. Weight in a distant band can pull a mark far out, and the centre too.", "Densities of states are of both spins, and are converged to about 5%, except beside narrow peaks and in dips. Those at the Fermi level are averaged over about 0.1 eV, so beside a steep edge they take in its tail.", "The rest of the states lies in shells that aren't named, such as most elements' outer s, or in no orbital, as between the atoms. Most metals' empty p shells aren't projected on, so their neighbours' counts and shares take in part of that weight.", "These states are calculated without spin–orbit coupling, which would split Pt 5d."], "values": {"filled_shells": {"Rh 4d": {"electrons_per_atom": 8.9, "centre_eV": -1.76, "lower_mark_eV": -3.5, "upper_mark_eV": -0.6}, "Pt 5d": {"electrons_per_atom": 9.4, "centre_eV": -3.14, "lower_mark_eV": -4.3, "upper_mark_eV": -1.4}}, "states_at_the_fermi_level_per_eV_per_atom": 0.41, "mean_states_per_eV_per_atom_in_ranges_from_the_fermi_level": {"−1.5 to 0 eV": 1.25, "−0.3 to 0 eV": 0.45, "0 to 0.3 eV": 0.37, "0 to 1.5 eV": 0.25}, "shares_at_the_fermi_level_percent": {"Rh 4d": 55, "Pt 5d": 7, "the rest": 37}, "states_at_the_fermi_level_per_eV_per_atom_of_its_element": {"Rh 4d": 0.6, "Pt 5d": 0.23}}, "structure": {"cell": {"a": 4.378, "c": 12.408}, "sites": [["Mg", "8g", 0, 0.5, 0.1264], ["Rh", "2a", 0, 0, 0], ["Rh", "4e", 0, 0, 0.2501], ["Pt", "2b", 0, 0, 0.5]], "relaxed_in": "r²SCAN", "starting_structure": "a calculated one from the Alexandria database"}, "ground_state": {"method": "r²SCAN", "program": "our DFT code", "energy_above_hull_meV_per_atom": 1, "magnetic_order": "none"}, "notes_on_the_results": {"notes": ["Within 1.5 eV of the Fermi level the density of states, per eV and atom and averaged over about 0.1 eV, is highest (2.04) at −1.00 eV. It stays above half of that from −2.03 to −0.53 eV, which reaches beyond those 1.5 eV. Within 1.5 eV of the Fermi level it is lowest (0.14) at +0.90 eV."]}, "run_times": {"this_property": ["Our DFT code, r²SCAN single point with density of states (8 atoms, 9×9×9 k-mesh, 16×16×16 k-mesh for the density of states): 15 s on 16 vCPUs (AMD EPYC)."]}}